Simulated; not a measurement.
{"formula": "NbNi2TeSe2", "space_group": "P2_1/m", "property": "plasma frequency and Fermi velocity", "method": {"name": "r²SCAN+rVV10", "program": "The DFT code and BoltzTraP2 26.3.1", "known_error": "In our tests on 28 metals, its plasma frequencies missed the measured ones by 13% in the median and were mostly too high, most of all in the magnets Fe and FeSn, at 1.7 and 2.6 times the measured."}, "notes": ["BoltzTraP2 interpolated the bands from 1742 irreducible k-points. The sums over the Fermi surface are at 300 K, without spin–orbit coupling. The plasma frequency is Drude's, unscreened. All electrons are taken to have one mean free path λ, which isn't calculated. Correlations that make electrons heavier are left out."], "caution": "The crystal's structure or ground state is in some doubt; see the notes after the results.", "values": {"plasma_frequency_eV": 1.82, "rms_fermi_velocity_1e5_m_per_s": 2.08, "resistivity_times_mean_free_path_1e-16_ohm_m2": 33.6, "lowest_plasma_frequency_eV": 1.03, "highest_plasma_frequency_eV": 2.5, "resistivity_times_mean_free_path_along_best_axis_1e-16_ohm_m2": 19.7, "resistivity_times_mean_free_path_along_worst_axis_1e-16_ohm_m2": 88.8}, "structure": {"cell": {"a": 7.006, "b": 3.592, "c": 9.962, "beta": 105.53}, "sites": [["Ni", "2e", 0.0584, 0.25, 0.4333], ["Ni", "2e", 0.5938, 0.25, 0.0873], ["Nb", "2e", 0.2219, 0.25, 0.701], ["Te", "2e", 0.9735, 0.25, 0.1685], ["Se", "2e", 0.5731, 0.25, 0.8445], ["Se", "2e", 0.7208, 0.25, 0.4861]], "relaxed_in": "r²SCAN+rVV10", "starting_structure": "a calculated one from the Open Quantum Materials Database"}, "ground_state": {"method": "r²SCAN+rVV10", "program": "dft", "energy_above_hull_meV_per_atom": 46, "magnetic_order": "none"}, "notes_on_the_results": {"notes": ["The plasma frequency is 2.50 eV along b, 1.61 normal to the bc plane and 1.03 along c, with a root mean square of 1.82. On their own k-mesh, these sums have 0.59 states per eV and atom at the Fermi level.", "The resistivity times λ is 19.7 × 10⁻¹⁶ Ω m² along b, 36.7 at 2° from the normal to the bc plane and 88.8 at 2° from c, with a harmonic mean of 33.6.", "The remaining notes are on the crystal's structure and ground state.", "Another structure of this formula, one from OQMD in space group P2_1/m too but with its atoms arranged differently, lies 21 meV per atom below the crystal."]}, "run_times": {"this_property": ["r²SCAN+rVV10 single point with band energies, 8 runs (12 atoms, 180 k-points): from 12 s (bands at 234 k-points) to 57 s (bands at 871 k-points) on 16 vCPUs, summing to 4.3 min.", "BoltzTraP2, band interpolation and Boltzmann transport, 4 runs (12 atoms, 7 bands): from 3 s (95 irreducible k-points) to 15 s (1,742 irreducible k-points) on 4 vCPUs (AMD EPYC), summing to 25 s.", "Together these used 70 vCPU-minutes."]}}